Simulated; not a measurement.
{"formula": "Li2GeO3", "space_group": "Cmc2_1", "property": "the elastic constants, and the bulk, shear and Young's moduli", "method": {"name": "small strains, starting from the crystal as relaxed in revPBE", "program": "our DFT code", "run_in": "revPBE", "as_run": ["Our DFT code strained the relaxed crystal, in revPBE."], "in_general": "The cell is strained slightly along each independent direction, its atoms are relaxed, and the elastic constants are read from the stresses, in the ground state's own method and magnetic order. The moduli are Hill's means for a dense polycrystal at 0 K. They say how a perfect crystal gives at first, and nothing of when it yields or breaks. Our DFT code, VASP or ABINIT gives the forces and stresses, and our own scripts fit the constants to them. Outside our DFT code they also relax the atoms, and they correct VASP's stress for its cutoff."}, "notes": ["Our DFT code strained the relaxed crystal, in revPBE."], "structure": {"cell": {"a": 9.805, "b": 5.603, "c": 4.987}, "sites": [["Li", "8b", 0.1758, 0.1552, 0], ["Ge", "4a", 0, 0.3231, 0.4851], ["O", "4a", 0, 0.3674, 0.8536], ["O", "8b", 0.1524, 0.1836, 0.3956]], "relaxed_in": "revPBE", "starting_structure": "a measured one from the Crystallography Open Database"}, "values": {"bulk_modulus_in_GPa": 61, "shear_modulus_in_GPa": 40, "Young's_modulus_in_GPa": 100}, "notes_on_the_results": {"notes": ["Elastic constants in GPa (atoms relaxed under strains of about 1%, x along a and y in the plane of a and b): C₁₁ = 119, C₁₂ = 34.2, C₁₃ = 35.7, C₂₂ = 106, C₂₃ = 34.4, C₃₃ = 118, C₄₄ = 49.3, C₅₅ = 40.5, C₆₆ = 34.5.", "A polycrystal, by Hill's mean: bulk modulus 61.2 GPa, shear modulus 40.5 GPa, Young's modulus 99.5 GPa, Poisson's ratio 0.23."]}, "run_times": {"this_calculation": ["Our DFT code, revPBE relaxation in a fixed cell for the elastic constants, 7 runs (12 atoms, 120 k-points): from 33 s (3 steps) to 2.1 min (6 steps) on 4 vCPUs (Intel Xeon), summing to 11 min."]}}